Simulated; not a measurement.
{"formula": "SnIrSe4", "space_group": "C2/m", "property": "Mössbauer parameters", "of": {"nucleus": "193Ir"}, "method": {"name": "r²SCAN+rVV10", "program": "dft", "known_error": "These runs use's own PAW data, which differ from the ground state's."}, "notes": ["Spin–orbit coupling is left out, which can move the gradients at and beside Sn and Ir. In our tests it moved some heavy elements' by next to nothing, and Bi's in Bi₂Se₃ by over half."], "values": {"sites": {"Ir": {"isomer_shift_mm_per_s": -0.63, "quadrupole_splitting_mm_per_s": -1.6, "Vzz_1e21_V_per_m2": -10.3, "asymmetry": 0.14, "Vzz_axis": "at 29° to its shortest bond (to Se)"}}}, "structure": {"cell": {"a": 11.545, "b": 3.707, "c": 6.658, "beta": 102.52}, "sites": [["Sn", "2a", 0, 0, 0], ["Ir", "2d", 0, 0.5, 0.5], ["Se", "4i", 0.1198, 0, 0.3964], ["Se", "4i", 0.369, 0, 0.1523]], "relaxed_in": "r²SCAN+rVV10", "starting_structure": "a calculated one from the Alexandria database"}, "ground_state": {"method": "r²SCAN+rVV10", "program": "dft", "energy_above_hull_meV_per_atom": 45, "magnetic_order": "none"}, "notes_on_the_results": {"notes": ["The parameters are for atoms at rest. Velocities are for the γ ray of 73 keV. The splitting has the sign of eQVzz, for the ground level's tabulated quadrupole moment Q of +751 mb (Stone, IAEA, INDC(NDS)-0833, 2021).", "By Löwdin's projections in the DFT code, Ir's d orbitals hold 7.86 electrons, and dxy + dx²−y² − (dxz + dyz)/2 − dz² is −0.08, with z along the axis of Vzz. These counts move charge from anions to cations, so they compare only between sites with like neighbours, and to about 0.03 electron. A positive imbalance makes Vzz more positive, but uneven p orbitals, which aren't counted, often outweigh it.", "The isomer shift is against Ir metal, from the density at the nucleus by a straight line that is fitted to the measured shifts of 7 sites. So few sites make the known error itself unsure, and five of them are complex ions, which we calculated in salts of our own choice."]}, "run_times": {"this_property": ["r²SCAN+rVV10 single point with electric field gradients (6 atoms, 3,240 k-points): 80 s on 16 vCPUs (Intel Xeon).", "r²SCAN+rVV10 single point with electric field gradients on a coarser k-mesh as a check (6 atoms, 1,536 k-points): 2.4 min on 4 vCPUs (Intel Xeon).", "r²SCAN+rVV10 single point (6 atoms, 756 k-points): 14 s on 16 vCPUs (AMD EPYC).", "Together these used 35 vCPU-minutes."]}}